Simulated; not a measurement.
{"formula": "BaAgSeI", "space_group": "R-3m", "property": "electric field gradients and quadrupole couplings", "method": {"name": "r²SCAN+rVV10", "program": "dft", "known_error": "In our tests on 74 crystals, 83 quadrupole couplings of various elements lay typically 10% from the measured ones, and within 25% four times in five, though small ones can be far off."}, "notes": ["The gradients are for atoms at rest. Vzz is the tensor's principal value of largest size. A coupling is the size of eQVzz/h, for the isotope's tabulated quadrupole moment Q (Stone, IAEA, INDC(NDS)-0833, 2021).", "Spin–orbit coupling is left out, which can move the gradients at and beside I. In our tests it moved some heavy elements' by next to nothing, and Bi's in Bi₂Se₃ by over half.", "The remaining notes are on the crystal's structure and ground state.", "r²SCAN+rVV10 puts Cu's and Ag's filled d levels too high, so such a compound's gap is typically 0.6 to 1.1 eV too narrow, and can close."], "structure": {"cell": {"a": 4.643, "c": 44.201}, "sites": [["Ag", "6c", 0, 0, 0.1882], ["Ba", "6c", 0, 0, 0.418], ["Se", "6c", 0, 0, 0.1266], ["I", "6c", 0, 0, 0.2954]], "relaxed_in": "r²SCAN+rVV10", "starting_structure": "a calculated one from the Alexandria database"}, "values": {"sites": {"Ag": {"Vzz_1e21_V_per_m2": -0.53, "asymmetry": 0.0}, "Ba": {"Vzz_1e21_V_per_m2": -1.03, "asymmetry": 0.0, "isotope": "137Ba", "quadrupole_coupling_size_MHz": 5.9, "highest_NQR_line_MHz": 2.95}, "Se": {"Vzz_1e21_V_per_m2": -3.01, "asymmetry": 0.0}, "I": {"Vzz_1e21_V_per_m2": 3.93, "asymmetry": 0.0, "Vzz_axis": "along c", "isotope": "127I", "quadrupole_coupling_size_MHz": 65.4, "highest_NQR_line_MHz": 19.6}}}, "ground_state": {"method": "r²SCAN+rVV10", "program": "dft", "energy_above_hull_meV_per_atom": 81, "magnetic_order": "none"}, "notes_on_the_results": {"notes": ["By Löwdin's projections, I's p orbital along the axis of Vzz holds 1.77 electrons, and the two across it 1.78 each on average. These counts move charge from anions to cations, so they compare only between sites with like neighbours, and to about 0.03 electron. In our tests an imbalance of under 0.2 electron followed the gradient poorly."]}, "run_times": {"this_property": ["r²SCAN+rVV10 single point with electric field gradients (8 atoms, 128 k-points): 28 s on 4 vCPUs (Intel Xeon).", "r²SCAN+rVV10 single point (8 atoms, 128 k-points): 30 s on 4 vCPUs (Intel Xeon).", "Together these used 3.9 vCPU-minutes."]}}